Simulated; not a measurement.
{"formula": "Ba4Zn5Al", "space_group": "I4mm", "property": "magnetic ground state among collinear orders", "method": {"name": "r²SCAN", "program": "dft", "known_error": "On metals with no moment on V to Ni or in an f shell in our tests, it told rightly whether a magnet has a net moment or is an antiferromagnet in 4 of 7, gave moments to 7 of 18 that have no magnetic order, and made weak magnets' moments several times too large. Its competing phases and elements may have used any of our builds. Put on one zero, their energies agreed within 0.13 meV per atom in nine of ten, but about one magnetic run in fifty ended in another state."}, "notes": ["The moments are spins alone, and a site's is that within a sphere whose radius is about 0.4 of its atom's shortest bond.", "The polarisation is averaged over about 0.1 eV."], "caution": "Some of these results are doubtful; see the notes after them.", "values": {"magnetic_order": "ferromagnetic", "kind_of_order_is_decided_in_this_method": false, "net_moment_μB_per_formula_unit": 0.98, "magnetisation_T": 0.035, "site_moments_μB": {"Ba": 0.07}, "spin_polarisation_at_fermi_level_percent": 68, "list_of_orders": [{"order": "parallel spins", "energy_meV_per_magnetic_atom": 0}, {"order": "no moments", "energy_meV_per_magnetic_atom": 18.0}]}, "structure": {"cell": {"a": 10.218, "c": 6.198}, "sites": [["Ba", "8d", 0.2937, 0, 0], ["Zn", "2a", 0, 0, 0.2065], ["Zn", "8c", 0.1322, 0.1322, 0.4943], ["Al", "2a", 0, 0, 0.7794]], "relaxed_in": "r²SCAN", "starting_structure": "a calculated one from the Alexandria database"}, "ground_state": {"method": "r²SCAN", "program": "dft", "energy_above_hull_meV_per_atom": 98}, "notes_on_the_results": {"notes": ["By their coarse meshes of k-points, the list's energies can be several meV off.", "The magnetic order is undecided, since a rougher run with opposed spins, which are slight within the atomic spheres, ended near or below parallel spins and wasn't followed up. The values are for the lowest of the other states. DFT often gives a metal weak moments that the real one lacks, so this one's may not be real.", "No state is clearly lower than this one, of those found from seven collinear starts. The list's distances and energies, per Ba, are from rougher runs with fewer k-points, on the structure relaxed from parallel spins. With the two compared states relaxed and with the full k-points, the best other state lies 17.7 meV per Ba higher. Most of the moment lies outside the spheres of the atoms that count as magnetic, so these energies aren't couplings between those atoms' spins. One rougher run, whose opposed spins are slight within the atomic spheres, ended 1.9 meV per Ba above parallel spins, and isn't counted among the other states. So parallel spins may lead by less or not at all."]}}